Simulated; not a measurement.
{"formula": "Sn2P2O7", "space_group": "P-1", "property": "surface energy and band edges", "of": {"face": "(0 1 0)", "termination": "Sn, with O at 0.93 Å beneath it as cut"}, "method": {"name": "r²SCAN on a slab, with HSE06 for the band edges that are marked so", "program": "dft", "known_error": "In our tests on ten faces, ionisation energies were on average 0.4 eV off in HSE06 and 0.8 in r²SCAN, and up to 1.1 and 1.7 too low (MgO), and seven faces' affinities 0.3 and 0.4 eV off on average, and up to 0.9 and 1.2; the surface energy is untested."}, "notes": ["The band edges are the crystal's own, and leave out the face's states in the gap.", "The cut parts a slightly buckled plane of atoms, and a face that ends in the whole plane can have very different values.", "The cut breaks 3.2 Sn–O (2.11 Å) bonds per nm², besides 3.2 Sn–O (2.93 Å) contacts, for the two new faces together.", "The slab is bare and stoichiometric. A learned potential (PET-OMat) chose its cut and starting positions, from which r²SCAN relaxed it, with its middle held. A reconstruction may have been missed.", "The values leave out spin–orbit coupling.", "The remaining notes are on the crystal's structure and ground state.", "The gap in r²SCAN is typically 20 to 30% too narrow, by our tests."], "caution": "Some of these results are doubtful; see the notes after them.", "structure": {"cell": {"a": 5.32, "b": 11.554, "c": 11.699, "alpha": 99.82, "beta": 98.19, "gamma": 97.97}, "sites": [["Sn", "2i", 0.1549, 0.341, 0.4662], ["Sn", "2i", 0.2294, 0.8631, 0.9698], ["Sn", "2i", 0.2854, 0.0053, 0.6444], ["Sn", "2i", 0.3113, 0.5584, 0.1297], ["P", "2i", 0.1824, 0.2161, 0.8473], ["P", "2i", 0.1961, 0.7642, 0.3496], ["P", "2i", 0.2974, 0.62, 0.7626], ["P", "2i", 0.303, 0.1727, 0.2395], ["O", "2i", 0.0345, 0.7678, 0.0833], ["O", "2i", 0.0937, 0.2531, 0.7226], ["O", "2i", 0.1344, 0.5979, 0.6403], ["O", "2i", 0.1349, 0.1791, 0.3353], ["O", "2i", 0.1514, 0.1249, 0.1167], ["O", "2i", 0.1534, 0.7593, 0.4752], ["O", "2i", 0.1817, 0.6939, 0.8545], ["O", "2i", 0.2295, 0.0882, 0.8171], ["O", "2i", 0.3335, 0.8847, 0.3389], ["O", "2i", 0.3196, 0.6602, 0.2996], ["O", "2i", 0.3533, 0.5035, 0.7947], ["O", "2i", 0.429, 0.3009, 0.9056], ["O", "2i", 0.4217, 0.3105, 0.2458], ["O", "2i", 0.4695, 0.8913, 0.7382]], "relaxed_in": "r²SCAN", "starting_structure": "a measured one from the Crystallography Open Database", "slab": {"atoms": 88, "thickness_A": 22.4, "surface_cell": {"a": 5.32, "b": 11.7, "gamma": 81.8}}}, "values": {"surface_energy_J_per_m2": 0.44, "ionisation_energy_eV": 5.78, "electron_affinity_eV": 1.99, "ionisation_energy_hse06_eV": 6.12, "electron_affinity_hse06_eV": 1.68, "gap_at_face_eV": 3.06, "empty_surface_states_below_conduction_bottom_eV": 0.72, "tensile_surface_stress_averaged_over_directions_N_per_m": 0.5, "outer_atoms_move_out_from_slab_middle_A": {"Sn": -0.45}}, "ground_state": {"method": "r²SCAN", "program": "dft", "energy_above_hull_meV_per_atom": 0, "magnetic_order": "none"}, "notes_on_the_results": {"notes": ["The gap at the face isn't converged with thickness: a thinner slab's is at most 2.73 eV.", "Another cut of this face gives 0.3 J/m²."]}, "run_times": {"this_property": ["The learned potential PET-OMat, first guess at the structure, which DFT may not use (44 atoms): 22 s on 4 vCPUs (AMD EPYC).", "The learned potential PET-OMat, screening and relaxations of candidate slabs, 4 runs: from 6.0 min (at most 128 atoms, 1 face) to 27 min (at most 200 atoms, 9 faces) on 16 vCPUs (AMD EPYC), summing to 54 min.", "r²SCAN relaxation in a fixed cell, 7 runs (8 k-points, cell with vacuum): from 39 s (44 atoms, 8 steps) to 1.9 min (88 atoms, 9 steps) on 16 vCPUs (AMD EPYC), summing to 7.4 min.", "r²SCAN single point, 14 runs: from 11 s (44 atoms, 24 k-points) to 1.7 min (132 atoms, 8 k-points, cell with vacuum) on 16 vCPUs (AMD EPYC), summing to 6.9 min.", "r²SCAN single point with band energies, 5 runs: from 8 s (44 atoms, 12 k-points, bands at 1 k-point) to 81 s (88 atoms, 8 k-points, bands at 22 k-points, cell with vacuum) on 16 vCPUs (AMD EPYC), summing to 3.7 min.", "HSE06 single point with band energies (44 atoms, 12 k-points, bands at 3 k-points): 42 s on 32 vCPUs (AMD EPYC).", "HSE06 single point, 3 runs (44 atoms, 6 k-points, cell with vacuum): 59 to 85 s each on 16 vCPUs (AMD EPYC), summing to 3.6 min.", "Together these used 20 vCPU-hours.", "These runs were for 4 cuts of its faces together."]}}